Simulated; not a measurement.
{"formula": "KHTeOF4", "space_group": "P2_1", "property": "surface energy and band edges", "of": {"face": "(1 0 -1)", "termination": "2 F, with Te at 0.29 Å beneath it as cut"}, "method": {"name": "r²SCAN on a slab, with HSE06 for the band edges that are marked so", "program": "dft", "known_error": "In our tests on ten faces, ionisation energies were on average 0.4 eV off in HSE06 and 0.8 in r²SCAN, and up to 1.1 and 1.7 too low (MgO), and seven faces' affinities 0.3 and 0.4 eV off on average, and up to 0.9 and 1.2; the surface energy is untested."}, "notes": ["The band edges are the crystal's own, and leave out the face's states in the gap.", "The cut breaks 7.5 K–F (2.64 to 2.73 Å) and 3.7 Te–F (2.05 Å) bonds per nm², for the two new faces together.", "The slab is bare and stoichiometric. A learned potential (PET-OMat) chose its cut and starting positions, from which r²SCAN relaxed it, with its middle held. A reconstruction may have been missed.", "The values leave out spin–orbit coupling.", "The remaining notes are on the crystal's structure and ground state.", "The gap of a halide in r²SCAN is typically 25 to 35% too narrow, by our tests."], "caution": "Some of these results are doubtful; see the notes after them.", "values": {"surface_energy_J_per_m2": 0.13, "ionisation_energy_eV": 7.5, "electron_affinity_eV": 1.66, "ionisation_energy_hse06_eV": 8.14, "electron_affinity_hse06_eV": 1.37, "gap_at_face_eV": 5.7, "filled_surface_states_above_valence_top_eV": 0.13, "tensile_surface_stress_averaged_over_directions_N_per_m": 0.2, "outer_atoms_move_out_from_slab_middle_A": {"F": {"least": -0.47, "greatest": -0.33}}}, "structure": {"cell": {"a": 4.965, "b": 6.824, "c": 7.575, "beta": 105.94}, "sites": [["K", "2a", 0.1686, 0, 0.2911], ["H", "2a", 0.25, 0.4582, 0.3713], ["Te", "2a", 0.4436, 0.9358, 0.8294], ["O", "2a", 0.4304, 0.393, 0.3844], ["F", "2a", 0.0866, 0.0158, 0.6321], ["F", "2a", 0.1722, 0.3418, 0.0387], ["F", "2a", 0.3389, 0.6509, 0.7809], ["F", "2a", 0.4009, 0.7038, 0.179]], "relaxed_in": "r²SCAN", "starting_structure": "a calculated one from the Materials Project", "slab": {"atoms": 80, "thickness_A": 23.1, "surface_cell": {"a": 6.82, "b": 7.83, "gamma": 90.0}}}, "ground_state": {"method": "r²SCAN", "program": "dft", "energy_above_hull_meV_per_atom": 0, "magnetic_order": "none"}, "notes_on_the_results": {"notes": ["Relaxing moves F atoms by up to 2.3 Å, so the values are of a face that has rearranged, and may no longer end as it was cut.", "The face is weakly bound and r²SCAN lacks long-range dispersion forces, so its surface energy may be too low.", "Another cut of this face gives 0.16 J/m².", "The remaining notes are on the crystal's structure and ground state.", "The crystal's relaxation moved far from the starting structure."]}, "run_times": {"this_property": ["The learned potential PET-OMat, first guess at the structure, which DFT may not use (16 atoms): 17 s on 4 vCPUs (AMD EPYC).", "The learned potential PET-OMat, screening and relaxations of candidate slabs, 3 runs (at most 128 atoms): from 2.9 min (1 face) to 10 min (14 faces) on 16 vCPUs (AMD EPYC), summing to 16 min.", "r²SCAN relaxation in a fixed cell, 9 runs (cell with vacuum): from 20 s (32 atoms, 12 k-points, 6 steps) to 86 s (80 atoms, 9 k-points, 11 steps) on 16 vCPUs (AMD EPYC), summing to 6.8 min.", "r²SCAN single point, 8 runs (cell with vacuum): from 12 s (32 atoms, 15 k-points) to 30 s (80 atoms, 9 k-points) on 16 vCPUs (AMD EPYC), summing to 2.8 min.", "r²SCAN single point, 8 runs: from 14 s (16 atoms, 54 k-points) to 42 s (48 atoms, 4 k-points, cell with vacuum) on 4 vCPUs (AMD EPYC), summing to 3.4 min.", "r²SCAN single point with band energies, 4 runs (cell with vacuum): from 38 s (48 atoms, 15 k-points, bands at 22 k-points) to 76 s (80 atoms, 9 k-points, bands at 16 k-points) on 16 vCPUs (AMD EPYC), summing to 3.8 min.", "r²SCAN single point with band energies, 2 runs (16 atoms, bands at 1 k-point): 9 s (24 k-points) and 13 s (36 k-points) on 4 vCPUs (AMD EPYC).", "HSE06 single point with band energies (16 atoms, 24 k-points, bands at 5 k-points): 20 s on 16 vCPUs (AMD EPYC).", "HSE06 single point, 4 runs (cell with vacuum): from 33 s (32 atoms, 6 k-points) to 52 s (48 atoms, 4 k-points) on 16 vCPUs (AMD EPYC), summing to 2.8 min.", "Together these used 9.1 vCPU-hours.", "These runs were for 5 cuts of its faces together."]}}